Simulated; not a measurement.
{"formula": "TbPO4", "space_group": "I4_1/amd", "property": "orbital make-up of the electronic states", "method": {"name": "r²SCAN, with Löwdin's projections of the states", "program": "our DFT code", "known_error": "In our tests on 61 crystals, our DFT code and VASP agreed within 0.05 eV on a centre and 1 point on a share nine times in ten, but another choice of orbitals often changes a share by 10 to 60% of itself, and typically moves a centre by 0.1 eV, or by 0.3 for an early metal's d and 0.7 for a metal's p."}, "notes": ["Our DFT code projects the states on free atoms' orbitals, made orthogonal by Löwdin's method, and our own script averages over energy, so counts and shares are approximate.", "A shell's centre is the mean energy of the middle 80% of its filled states, over all its element's atoms, and its marks are the means around their 10% and 90% points. Its count includes its share of the bonds, so a formally empty shell has one too.", "What a shell has below the lowest energy that is counted, as in the 2s bands of N, O and F, is left out, so its count can be short.", "Energies are from the valence-band top, and states are counted down to −12 eV. A shell may have gaps between its marks, so its centre is a mean and needn't be a level. Weight in a distant band can pull a mark far out, and the centre too.", "The shares of the highest filled and the lowest empty state are means over any states that are degenerate with them. Those within 0.3 eV can differ, since a flatter band nearby can outweigh that state.", "The rest of the states lies in shells that aren't named, such as most elements' outer s, or in no orbital, as between the atoms. Most metals' empty p shells aren't projected on, so their neighbours' counts and shares take in part of that weight.", "The d shell of Tb is wide enough to take in part of the neighbours' states, so its weight in the filled states can be too high.", "The remaining notes are on the crystal's structure and ground state.", "Tb is calculated as trivalent, with its 4f electrons held in the core, so their moment and levels are left out. Its PAW file is pslibrary's, regenerated with an added f projector that was set by agreement with VASP.", "Tb's filled 4f level can really lie above the anions' bands, and narrow the gap greatly.", "The gap in r²SCAN is usually too narrow, unless a real 4f level lies inside it."], "caution": "The crystal's structure or ground state is in some doubt; see the notes after the results.", "structure": {"origin_choice": 2, "cell": {"a": 6.925, "c": 6.044}, "sites": [["Tb", "4a", 0, 0.75, 0.125], ["P", "4b", 0, 0.25, 0.375], ["O", "16h", 0, 0.0757, 0.2164]], "relaxed_in": "r²SCAN", "starting_structure": "a measured one from the Crystallography Open Database"}, "values": {"filled_shells": {"Tb 5d": {"electrons_per_atom": 1.2, "centre_eV": -3.36, "lower_mark_eV": -6.2, "upper_mark_eV": -1.0}, "P 3p": {"electrons_per_atom": 1.0, "centre_eV": -5.01, "lower_mark_eV": -5.5, "upper_mark_eV": -3.2}, "O 2p": {"electrons_per_atom": 5.0, "centre_eV": -2.57, "lower_mark_eV": -5.8, "upper_mark_eV": -0.5}}, "shares_within_0.3_eV_of_the_valence_band_top_percent": {"O 2p": 98, "Tb 5d": 1, "the rest": 1}, "shares_within_0.3_eV_of_the_conduction_band_bottom_percent": {"Tb 5d": 77, "O 2p": 8, "P 3p": 8, "the rest": 7}, "shares_of_the_highest_filled_state_percent": {"O 2p": 99, "the rest": 1}, "shares_of_the_lowest_empty_state_percent": {"Tb 5d": 74, "P 3p": 11, "O 2p": 7, "the rest": 8}}, "ground_state": {"method": "r²SCAN", "program": "our DFT code", "energy_above_hull_meV_per_atom": 0, "magnetic_order_without_4f_moments": "none"}, "notes_on_the_results": {"notes": ["The remaining notes are on the crystal's structure and ground state.", "Only estimates put some other structures of this formula higher, so one may still be lower. They rest partly on a stored DFT result in VASP's r²SCAN, shifted by a fit to the scale of our DFT code's r²SCAN, and partly on a structure that a learned potential relaxed, and DFT didn't."]}, "run_times": {"this_property": ["Our DFT code, r²SCAN single point with density of states (12 atoms, 6×6×6 k-mesh, 12×12×12 k-mesh for the density of states): 12 s on 16 vCPUs (AMD EPYC)."]}}